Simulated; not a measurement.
{"series": "infrared bands: dissociative adsorption, as the site's atoms change (reaction: GeH₄(g) → GeH₃* + H*; crystal: Si; face: (001)-2×1; cover of the other sites: H; site: the two atoms of one dimer)", "what_changes": "the site's atoms", "about": "These values are gathered from the members' own records, and the series may have further members that aren't given here. A pair of members is compared in the methods that have both. The methods disagree on it if two put it in opposite orders, each by more than any stated margin, and it's otherwise too close to tell if one is within that margin. Signs are counted likewise. A percentage is null where the mean size is within the margin. Agreement between methods doesn't show that they're right.", "quantities": [{"quantity": "the harmonic wavenumber of the mean M–H stretch of MH₃, after the step, in cm⁻¹", "methods_and_checks": ["Plane-wave PAW DFT on slabs in VASP 6.6.1, with each method's force constants at its own minimum, for the atoms around the named group alone. In the quantity's name, M stands for an added group's central atom, A for one of the face's own atoms other than C, N, O or a chalcogen, and Hal for a halogen. A mean is over r²SCAN+rVV10's modes of that motion, by our code's assignment, whatever their phase or intensity, so neither it nor a highest mode need be where a member's band peaks. The other methods' modes are matched to those. Anharmonicity, which these values lack, lowers a stretch of H by about 4%, or more if it's hydrogen-bonded. Against 31 measured bands of groups on semiconductors, r²SCAN+rVV10's wavenumbers (with anharmonicity for stretches of H, and otherwise harmonic) are a median 0.6% off, or 12 cm⁻¹, with 12 too high. 30 are within 6%, and the worst is 7% off. Of 23 differences of 20 cm⁻¹ or more between like bands, 23 have the right sign, and their median error is 30%. That passed our marks, which were a median of 2.5%, nine in ten within 6%, four signs in five, and differences to 50%."], "members": [{"member": "at the two atoms of one dimer (bare Ge and bare Ge)", "note": "Here it's the mean Ge–H stretch of GeH₃ on Ge.", "r²SCAN+rVV10": 2137.0, "rev-vdW-DF2": 2060.0, "PBEsol": 2082.0}, {"member": "at the two atoms of one dimer (bare Si and bare Ge)", "note": "Here it's the mean Ge–H stretch of GeH₃ on Ge.", "r²SCAN+rVV10": 2139.0, "rev-vdW-DF2": 2058.0, "PBEsol": 2077.0}], "agreement": {"margin": 10.0, "all methods": {"on_each_member's_sign": {"agree": 2, "disagree": 0}, "on_each_pair's_order": {"agree": 0, "disagree": 0, "too_close_to_tell": 1}}, "rev-vdW-DF2 against r²SCAN+rVV10": {"on_each_member's_sign": {"agree": 2, "disagree": 0}, "on_each_pair's_order": {"agree": 0, "disagree": 0, "too_close_to_tell": 1}, "mean_difference": -79.0, "mean_absolute_difference_as_percent_of_the_mean_size": 3.7, "mean_absolute_difference_in_changes_between_members_as_percent_of_their_mean_size": null}, "PBEsol against r²SCAN+rVV10": {"on_each_member's_sign": {"agree": 2, "disagree": 0}, "on_each_pair's_order": {"agree": 0, "disagree": 0, "too_close_to_tell": 1}, "mean_difference": -58.5, "mean_absolute_difference_as_percent_of_the_mean_size": 2.7, "mean_absolute_difference_in_changes_between_members_as_percent_of_their_mean_size": null}}}, {"quantity": "the harmonic wavenumber of the mean A–H stretch of AH, after the step, in cm⁻¹", "methods_and_checks": ["Plane-wave PAW DFT on slabs in VASP 6.6.1, with each method's force constants at its own minimum, for the atoms around the named group alone. In the quantity's name, M stands for an added group's central atom, A for one of the face's own atoms other than C, N, O or a chalcogen, and Hal for a halogen. A mean is over r²SCAN+rVV10's modes of that motion, by our code's assignment, whatever their phase or intensity, so neither it nor a highest mode need be where a member's band peaks. The other methods' modes are matched to those. Anharmonicity, which these values lack, lowers a stretch of H by about 4%, or more if it's hydrogen-bonded. Against 31 measured bands of groups on semiconductors, r²SCAN+rVV10's wavenumbers (with anharmonicity for stretches of H, and otherwise harmonic) are a median 0.6% off, or 12 cm⁻¹, with 12 too high. 30 are within 6%, and the worst is 7% off. Of 23 differences of 20 cm⁻¹ or more between like bands, 23 have the right sign, and their median error is 30%. That passed our marks, which were a median of 2.5%, nine in ten within 6%, four signs in five, and differences to 50%."], "members": [{"member": "at the two atoms of one dimer (bare Ge and bare Ge)", "note": "Here it's the mean Ge–H stretch of GeH on Ge and two Si.", "r²SCAN+rVV10": 2064.0, "rev-vdW-DF2": 1974.0, "PBEsol": 2006.0}, {"member": "at the two atoms of one dimer (bare Si and bare Ge)", "note": "Here it's the mean Si–H stretch of SiH on Ge and two Si.", "r²SCAN+rVV10": 2154.0, "rev-vdW-DF2": 2075.0, "PBEsol": 2093.0}], "agreement": {"margin": 10.0, "all methods": {"on_each_member's_sign": {"agree": 2, "disagree": 0}, "on_each_pair's_order": {"agree": 1, "disagree": 0}}, "rev-vdW-DF2 against r²SCAN+rVV10": {"on_each_member's_sign": {"agree": 2, "disagree": 0}, "on_each_pair's_order": {"agree": 1, "disagree": 0}, "mean_difference": -84.5, "mean_absolute_difference_as_percent_of_the_mean_size": 4.0, "mean_absolute_difference_in_changes_between_members_as_percent_of_their_mean_size": 12.2}, "PBEsol against r²SCAN+rVV10": {"on_each_member's_sign": {"agree": 2, "disagree": 0}, "on_each_pair's_order": {"agree": 1, "disagree": 0}, "mean_difference": -59.5, "mean_absolute_difference_as_percent_of_the_mean_size": 2.8, "mean_absolute_difference_in_changes_between_members_as_percent_of_their_mean_size": 3.3}}}, {"quantity": "the harmonic wavenumber of the mean umbrella of MH₃, after the step, in cm⁻¹", "methods_and_checks": ["Plane-wave PAW DFT on slabs in VASP 6.6.1, with each method's force constants at its own minimum, for the atoms around the named group alone. In the quantity's name, M stands for an added group's central atom, A for one of the face's own atoms other than C, N, O or a chalcogen, and Hal for a halogen. A mean is over r²SCAN+rVV10's modes of that motion, by our code's assignment, whatever their phase or intensity, so neither it nor a highest mode need be where a member's band peaks. The other methods' modes are matched to those. Anharmonicity, which these values lack, lowers a stretch of H by about 4%, or more if it's hydrogen-bonded. Against 31 measured bands of groups on semiconductors, r²SCAN+rVV10's wavenumbers (with anharmonicity for stretches of H, and otherwise harmonic) are a median 0.6% off, or 12 cm⁻¹, with 12 too high. 30 are within 6%, and the worst is 7% off. Of 23 differences of 20 cm⁻¹ or more between like bands, 23 have the right sign, and their median error is 30%. That passed our marks, which were a median of 2.5%, nine in ten within 6%, four signs in five, and differences to 50%."], "members": [{"member": "at the two atoms of one dimer (bare Ge and bare Ge)", "note": "Here it's the mean umbrella of GeH₃ on Ge.", "r²SCAN+rVV10": 763.0, "rev-vdW-DF2": 740.0, "PBEsol": 729.0}, {"member": "at the two atoms of one dimer (bare Si and bare Ge)", "note": "Here it's the mean umbrella of GeH₃ on Ge.", "r²SCAN+rVV10": 767.0, "rev-vdW-DF2": 741.0, "PBEsol": 730.0}], "agreement": {"margin": 10.0, "all methods": {"on_each_member's_sign": {"agree": 2, "disagree": 0}, "on_each_pair's_order": {"agree": 0, "disagree": 0, "too_close_to_tell": 1}}, "rev-vdW-DF2 against r²SCAN+rVV10": {"on_each_member's_sign": {"agree": 2, "disagree": 0}, "on_each_pair's_order": {"agree": 0, "disagree": 0, "too_close_to_tell": 1}, "mean_difference": -24.5, "mean_absolute_difference_as_percent_of_the_mean_size": 3.2, "mean_absolute_difference_in_changes_between_members_as_percent_of_their_mean_size": null}, "PBEsol against r²SCAN+rVV10": {"on_each_member's_sign": {"agree": 2, "disagree": 0}, "on_each_pair's_order": {"agree": 0, "disagree": 0, "too_close_to_tell": 1}, "mean_difference": -35.5, "mean_absolute_difference_as_percent_of_the_mean_size": 4.6, "mean_absolute_difference_in_changes_between_members_as_percent_of_their_mean_size": null}}}]}